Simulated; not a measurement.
{"formula": "La2PtGe2", "space_group": "C2/m", "property": "optical response and colour of a metal", "method": {"name": "r²SCAN", "program": "dft", "known_error": "In our tests on 21 metals, its reflectance near 633 nm missed the measured one by 4 percentage points in the median, but by 19 to 28 in copper, TiN and AuAl₂, and in an earlier test by 38 in VN."}, "notes": ["The spectrum is that of independent particles, without local fields or spin–orbit coupling. The free electrons' damping isn't calculated, but taken as 0.1 eV. The transitions between bands are smeared by 0.1 eV, and their lifetimes, which would smooth peaks and dips, are left out.", "A reflectance is a flat surface's at normal incidence, and the colour is that of its mirror reflection in daylight. They and ε are means over polarisations. The film is free-standing and has that mean ε, and the sunlight is AM1.5G. The sphere is far smaller than the wavelength, and a value for a range is a mean over photon energy.", "r²SCAN misplaces the f levels of La, so the transitions from or to them are unreliable.", "The lowest plasmon is taken as the first energy at which ε₁ rises through zero with an ε₂ under 2, or under 5 if that zero is sharp. The strongest peak of energy loss can lie far higher. Over 8 eV ε₁ often grazes zero, so the plasmon can be many eV wide, and another zero could have counted. Its energy hasn't been tested against measurement."], "values": {"unscreened_plasma_energy_of_free_electrons_eV": 1.94, "least_unscreened_plasma_energy_over_polarisations_eV": 1.25, "polarisation_of_plasmon_and_onset": "in the direction in which the crystal conducts best", "lowest_plasmon_eV": 13.67, "interband_onset_eV": null, "reflectance_percent": {"450 nm": 41, "550 nm": 47, "633 nm": 47, "650 nm": 47}, "permittivity_at_633_nm": {"ε1": 5.5, "ε2": 17}, "interband_ε2": {"0.5 eV": 42, "0.75 eV": 31, "1 eV": 20, "1.25 eV": 16, "1.5 eV": 17, "2 eV": 16, "3 eV": 12, "5 eV": 9.4}, "colour_CIELAB": {"L*": 73, "a*": 0, "b*": 5, "C*": 5}, "sunlight_absorbed_by_an_opaque_piece_percent": 53, "daylight_through_a_10_nm_film_percent": 29, "width_of_hyperbolic_range_eV": 0.0, "absorption_of_a_small_sphere_in_water_um2_per_um3": {"400 to 700 nm": 15, "700 to 1350 nm": 5.6}, "mean_interband_ε2_from_800_to_2500_nm": 24}, "structure": {"cell": {"a": 11.245, "b": 4.415, "c": 11.267, "beta": 118.02}, "sites": [["La", "4i", 0.0971, 0, 0.3936], ["La", "4i", 0.2918, 0, 0.8576], ["Pt", "4i", 0.4475, 0, 0.1918], ["Ge", "4i", 0.0487, 0, 0.9202], ["Ge", "4i", 0.3853, 0, 0.3881]], "relaxed_in": "r²SCAN", "starting_structure": "a calculated one from the Alexandria database"}, "ground_state": {"method": "r²SCAN", "program": "dft", "energy_above_hull_meV_per_atom": 6, "magnetic_order": "none"}, "notes_on_the_results": {"notes": ["The free electrons' plasma energy is 1.94 eV (2.4 along b, 2.0 at 5° from c and 1.3 nearly perpendicular to the bc plane). The plasmon is given for light polarised in the direction in which the crystal conducts best. That polarisation's ε₁ first rises through zero at 0.64 eV, but with an ε₂ of 22 that is too damped to count as a plasmon. The lowest zero that is sharp, or has little loss, is the plasmon at 13.67 eV.", "For light polarised in the direction in which the crystal conducts best, the ε₂ of the transitions between bands is already over 1 at 0.3 eV, the lowest energy that is looked at, so no onset is given. A clear window, in which it stays under 1 just above the plasmon, is looked for only where the plasmon lies under 5 eV.", "At 633 nm, depending on the polarisation, the reflectance runs from 43 to 49%, a contrast of 6 points.", "The absorption of a small sphere of it in water has no strong, clear peak between 0.5 and 5 eV, but rises to 52 μm² per μm³ by 5 eV. The sphere's plasmon needs ε₁ near −3.5 and a small ε₂.", "From 4.22 eV to 4.89 eV, ε₁ is negative for one polarisation and positive for another, and that is the widest of several such stretches. But to count as hyperbolic it has to be larger in size than ε₂ in both, and no such range is 0.05 eV wide. Within that stretch it comes nearest at 4.40 eV, where ε is −0.55 + 12i along c and 0.54 + 10i perpendicular to the bc plane."]}, "run_times": {"this_property": ["r²SCAN single point with independent-particle optics (10 atoms, 288 k-points, 144-point k-mesh for the optics, 196 bands, k·p interpolation between the k-points): 61 s on 16 vCPUs (AMD EPYC)."]}}